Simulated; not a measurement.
{"formula": "Ni2RhIr2", "space_group": "P-3m1", "property": "relaxed structure and formation energy", "method": {"name": "r²SCAN", "program": "dft", "known_error": "On magnetic metals in our tests, it missed measured formation enthalpies by 0.08 eV per atom and volumes by 2% on average. Its competing phases and elements may have used any of our builds. Put on one zero, their energies agreed within 0.13 meV per atom in nine of ten, but about one magnetic run in fifty ended in another state."}, "notes": ["A learned potential took the relaxation's first steps, and DFT finished it. No distortion of lower symmetry was looked for, except any that an order of spins or orbitals brings, so the crystal may be unstable against one.", "The values with spin–orbit coupling rest on a further run, with no atom moved and the spins started along c. All the others leave it out.", "The hull is built from a list of measured and predicted phases of these elements, in the same method. Most of those were relaxed by a learned potential and then loosely by DFT, which in a few left the potential's cell as it was.", "In our tests the cohesive energies of 22 transition metals missed by 0.4 eV per atom on average, and a compound carries its elements' errors in proportion.", "The states at the Fermi level are averaged over about 0.1 eV.", "The formation energy is relative to ferromagnetic fcc Ni, fcc Rh and fcc Ir.", "Our list of phases has no other structure of this formula, so none was compared.", "r²SCAN can give a metal moments that are too large, or that the real one lacks, and can choose the wrong order."], "values": {"formation_energy_eV_per_atom": 0.056, "energy_above_hull_meV_per_atom": 76, "cohesive_energy_eV_per_atom": 5.74, "band_gap_eV": 0.0, "states_at_fermi_level_per_eV_per_atom": 1.09, "unenhanced_sommerfeld_coefficient_mJ_per_K2_per_mol_of_atoms": 2.57, "density_g_per_cm3": 15.53, "volume_Å3_per_atom": 12.94, "magnetic_order": "ferromagnetic", "kind_of_order_is_decided_in_this_method": true, "net_moment_μB_per_formula_unit": 1.6, "formation_energy_with_spin_orbit_eV_per_atom": 0.048, "band_gap_with_spin_orbit_eV": 0.0, "states_at_fermi_level_with_spin_orbit_per_eV_per_atom": 1.11, "dimensions_of_bonding": 3, "is_polar": false, "nearest_neighbours_Å": {"Ni–Ni": 2.48, "Ni–Ir": 2.56, "Rh–Rh": 2.67}, "neighbours": {"Ni": "9 Ni (3 at 2.48 and 6 at 2.67 Å) and 3 Ir at 2.56 Å [anticuboctahedron]", "Rh": "6 Rh at 2.67 Å and 6 Ir at 2.72 Å [cuboctahedron]", "Ir": "3 Ni at 2.56 Å, 6 Ir at 2.67 Å and 3 Rh at 2.72 Å [cuboctahedron]"}, "lowest_mixture_of_other_formulas": [{"formula": "NiIr", "space_group": "I4_1/amd", "share_of_atoms": 0.6, "formation_energy_eV_per_atom": -0.021, "structure_is_from": "Alexandria"}, {"formula": "Rh2Ir", "space_group": "Immm", "share_of_atoms": 0.3, "formation_energy_eV_per_atom": -0.025, "structure_is_from": "Alexandria"}, {"formula": "Ni", "share_of_atoms": 0.1}], "energy_above_that_mixture_meV_per_atom": 76}, "structure": {"cell": {"a": 2.667, "c": 10.498}, "sites": [["Ni", "2d", "1/3", "2/3", 0.4076], ["Rh", "1a", 0, 0, 0], ["Ir", "2d", "1/3", "2/3", 0.787]], "relaxed_in": "r²SCAN", "before_relaxation": {"source": "a calculated one from the Alexandria database", "space_group": "P-3m1", "cell": {"a": 2.69, "c": 10.577}, "sites": [["Ni", "2d", "1/3", "2/3", 0.4073], ["Rh", "1a", 0, 0, 0], ["Ir", "2d", "1/3", "2/3", 0.7878]]}}, "run_times": {"relaxation_and_ground_state": ["The learned potential PET-OMat, first guess at the structure, which DFT may not use (5 atoms): 6 s on 4 vCPUs (AMD EPYC).", "r²SCAN single point, 11 runs: from 10 s (5 atoms, 900 k-points, light settings) to 44 s (5 atoms, 1,805 k-points, spin-polarised) on 4 vCPUs (Intel Xeon), summing to 5.0 min.", "r²SCAN single point, 9 runs (spin-polarised): from 27 s (10 atoms, 512 k-points, light settings) to 2.6 min (20 atoms, 576 k-points) on 16 vCPUs (Intel Xeon), summing to 11 min.", "r²SCAN relaxation, 6 runs (spin-polarised): from 12 s (5 atoms, 784 k-points, 5 steps) to 1.8 min (20 atoms, 144 k-points, 5 steps) on 16 vCPUs (Intel Xeon), summing to 4.2 min.", "r²SCAN single point with band energies (5 atoms, 2,304 k-points, bands at 406 k-points, spin-polarised): 28 s on 16 vCPUs (Intel Xeon).", "r²SCAN single point with density of states (5 atoms, 363 k-points, 2,904-point k-mesh for the density of states, spin-polarised): 25 s on 4 vCPUs (Intel Xeon).", "r²SCAN+SOC single point with density of states (5 atoms, 363 k-points, 2,904-point k-mesh for the density of states): 46 s on 16 vCPUs (Intel Xeon).", "Together these used 4.7 vCPU-hours."]}}